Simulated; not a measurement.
{"material": "amorphous Ti₆₈Bi₃₂ oxide", "nominal_atomic_percent": {"Bi": 11.27, "O": 64.79, "Ti": 23.94}, "how_its_cells_were_made": "The learned potential PET-MAD-S 1.6 cooled 6 melts of about 100 atoms (starting temperature 3400 to 3700 K) at 75 to 82 K/ps, with its pressure corrected to DFT's, to 45% of their starting temperature, and then to 300 K in a few ps. VASP, in r²SCAN+rVV10 without spin, then relaxed each glass's atoms and volume at 0 K. Springs kept the hot anions from pairing. So fast a quench leaves more disorder than a real glass has, and the composition may really crystallise or unmix.", "cells": 5, "density": {"method": "The volume that VASP's r²SCAN+rVV10 gave after the learned potential's quench.", "known_error": "It was 4% from the measured density (root mean square) in 45 oxide glasses and dense films.", "g_per_cm3": 5.85}, "thermal_conductivity": {"method": "Calculated by the harmonic theory of Allen and Feldman, in r²SCAN+rVV10 without spin, by our plane-wave PAW DFT code. That relaxed each cell's atoms again at its volume, to 0.003 eV/Å, and found its force constants by perturbation theory, at 500 eV and Γ. They were interpolated to 4×4×4 wavevectors, with the long-ranged forces of the Born charges. A mode's diffusivity sums its couplings to the others by the heat flux, and we gave that sum's delta function a Gaussian's standard deviation of 1.1 to 1.2 meV, which is four spacings of the lower half of the modes. The modes have Bose–Einstein statistics, and the structure is frozen at every temperature. Anharmonicity, the long free paths of sound waves, any electrons' heat and a film's interfaces are left out.", "known_error": "It usually reads low, and it failed its check on films. For about 55 bulk oxide glasses at room temperature, it gave a median 0.8 of the measured value, and 0.65 to 1.1 for eight in ten. About a quarter of those were measured as diffusivities, which we multiplied by our own heat capacities. For 19 oxide and nitride films the median was 0.8 too, but that range was 0.5 to 1.6, and it predicted the changes between one laboratory's films no better than assuming none. In–Zn and In–Ga–Zn oxides read 0.45 to 0.75, and no oxide of Hf or Zr could be checked. Other temperatures are nearly unchecked, and the cold values can be much lower still, as Si₃N₄'s was at 100 K.", "numerical_tests": "In tests on three to fourteen oxide cells each, other k-points, a higher cutoff or HSE06 moved the value at 300 K by under 2%. Twice the atoms moved Al₂O₃'s by 2%, and SiO₂'s by −1 ± 8%. VASP's force constants, with our own sum, agreed within 3% in two cells.", "at_300_k_w_per_m_k": 0.878, "its_standard_error_over_the_cells": 0.02, "by_cell_at_300_k_w_per_m_k": {"1": 0.869, "2": 0.826, "3": 0.857, "4": 0.955, "5": 0.884}, "thermal_diffusivity_at_300_k_mm2_per_s": 0.361, "by_temperature_w_per_m_k": {"100 K": 0.396, "150 K": 0.578, "200 K": 0.713, "250 K": 0.809, "300 K": 0.878, "400 K": 0.965, "500 K": 1.01, "600 K": 1.04}}, "minimum_thermal_conductivity": {"method": "Cahill and Pohl's formula, for comparison, with the speeds of sound from Voigt's averages of VASP's r²SCAN+rVV10 elastic constants. For those a learned potential proposed how the ions follow a strain.", "known_error": "For about 75 oxides and nitrides, the value at 300 K was a median 1.0 times the measured one, and 0.7 to 1.6 for eight in ten. Such cells' Young's moduli average about a fifth under the measured ones, so the speeds are probably a tenth low.", "longitudinal_and_transverse_speeds_km_per_s": [4.41, 2.41], "at_300_k_w_per_m_k": 0.85, "at_high_temperature_w_per_m_k": 0.93}, "thermodynamics": {"method": "Our harmonic sums over the same r²SCAN+rVV10 modes of our DFT code, at constant volume.", "known_error": "They weren't checked against measurements. They leave out anharmonicity, expansion, the glass transition and the configurational entropy.", "heat_capacity_j_per_g_k": {"100 K": 0.176, "150 K": 0.263, "200 K": 0.33, "250 K": 0.38, "300 K": 0.416, "400 K": 0.462, "500 K": 0.488, "600 K": 0.504}, "vibrational_entropy_at_300_k_j_per_k_and_mole_of_atoms": 20.8, "zero_point_energy_mev_per_atom": 66.9}, "vibrations": {"method": "Our sums over the same harmonic r²SCAN+rVV10 modes and Allen–Feldman diffusivities of our DFT code, with the cells pooled. A participation ratio is 1 where all atoms share a mode's energy equally.", "known_error": "They weren't checked against measurements. In four cells of various glasses, VASP's wavenumbers agreed within about 5 cm⁻¹ (root mean square). So small a cell describes the lowest band poorly, and overstates a localised mode's participation ratio.", "columns": ["per cent of the modes", "their mean diffusivity in mm²/s", "per cent of the conductivity at 300 K", "their mean participation ratio at Γ", "per cent of the infrared intensity at Γ, by the Born charges of every cell"], "by_wavenumber_per_cm": {"0 to 50": [3.0, 0.547, 6.0, 0.12, 0.3], "50 to 100": [8.6, 0.321, 10.0, 0.14, 1.5], "100 to 150": [7.9, 0.382, 10.6, 0.38, 3.2], "150 to 200": [8.4, 0.398, 11.5, 0.45, 4.1], "200 to 250": [8.8, 0.391, 11.3, 0.43, 6.3], "250 to 300": [8.2, 0.397, 10.3, 0.43, 8.4], "300 to 350": [7.9, 0.375, 8.8, 0.44, 9.0], "350 to 400": [7.5, 0.356, 7.5, 0.4, 9.5], "400 to 450": [7.3, 0.321, 6.1, 0.37, 10.0], "450 to 500": [6.2, 0.299, 4.5, 0.35, 9.6], "500 to 550": [5.7, 0.287, 3.6, 0.32, 9.0], "550 to 600": [4.8, 0.304, 2.9, 0.31, 9.5], "600 to 650": [3.8, 0.312, 2.1, 0.29, 7.4], "650 to 700": [2.9, 0.3, 1.4, 0.27, 4.0], "700 to 750": [2.6, 0.346, 1.3, 0.25, 2.9], "750 to 800": [2.6, 0.318, 1.0, 0.22, 2.0], "800 to 850": [2.3, 0.237, 0.6, 0.16, 1.8], "850 to 900": [1.2, 0.166, 0.2, 0.1, 1.1], "900 to 950": [0.2, 0.145, 0.0, 0.03, 0.4]}}, "dielectric_response": {"method": "Perturbation theory in r²SCAN+rVV10 by our DFT code, on a shifted 2×2×2 mesh, with the ions' part from the harmonic modes at Γ. One soft mode can dominate that part in a cell, so these are medians over every cell.", "known_error": "These weren't themselves checked against measurements. In 356 oxide cells both constants were a median 2% above those of a method in VASP, whose static constant erred by about 25% against measured oxides. That one was 1.6 to 1.8 times too high for five of nine films with much La or Zr, and only 0.4 to 0.6 of the four highest measured constants, those of Nb₂O₅, SrTa₂O₆, LaLuO₃ and a bismuth borate.", "electronic_dielectric_constant": 5.52, "static_dielectric_constant": 34.1, "mean_born_charges_e": {"Bi": 4.6, "O": -2.72, "Ti": 5.15}}, "notes_on_the_results": {"remarks": ["One melt gave no relaxation. The relaxation stalled."]}, "run_times": ["r²SCAN+rVV10 relaxation, perturbation theory with a field and Allen–Feldman sums in our DFT code, 5 runs (97 to 102 atoms): 568 to 720 s each on 16 vCPUs (AMD EPYC)."]}